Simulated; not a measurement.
{"formula": "PbBrF", "space_group": "P4/nmm", "property": "relaxed structure and ground state", "method": {"name": "PBE", "program": "dft", "in_general": "The crystal is relaxed with density functional theory in a plane-wave PAW code, using PBE, a GGA functional, with spin. DFT starts from a learned potential's guess (PET-MAD or PET-OMat) where that lies near the starting structure, and from the starting structure too where the guess goes far. A few collinear magnetic orders are tried wherever a moment survives, and the relaxation keeps the starting symmetry unless such an order lowers it. All this is at 0 K, for perfectly ordered crystals, without zero-point energy, spin–orbit coupling, a Hubbard U or long-range dispersion forces.", "caveats": ["Spin–orbit coupling, which is left out, may narrow this gap. In our tests on 186 insulators with lead, pooled over methods from PBE and r²SCAN to hybrids and G₀W₀, it took 0.3 eV off the gap in the median, and up to 1.4."]}, "values": {"volume_Å3_per_atom": 24.57, "density_g_per_cm3": 6.9, "formation_energy_eV_per_atom": -1.659, "band_gap_eV": 2.75, "least_direct_gap_eV": 2.75, "magnetic_order": "none"}, "structure": {"origin_choice": 2, "cell": {"a": 4.143, "c": 8.59}, "sites": [["Pb", "2c", 0.25, 0.25, 0.1768], ["Br", "2c", 0.25, 0.25, 0.6684], ["F", "2a", 0.75, 0.25, 0]], "relaxed_in": "PBE", "starting_structure": "a measured one from the Crystallography Open Database", "before_relaxation": {"space_group": "P4/nmm", "origin_choice": 2, "cell": {"a": 4.18, "c": 7.59}, "sites": [["Pb", "2c", 0.25, 0.25, 0.195], ["Br", "2c", 0.25, 0.25, 0.65], ["F", "2a", 0.75, 0.25, 0]]}}, "measured": ["Measured at an unlisted temperature: a = 4.180 Å and c = 7.590 Å (Bannister, Mineralogical Magazine and Journal of the Mineralogical Society, 1935; COD 9011785). Cells that old were often given in kX units, and so may be 0.2% too short. The relaxed volume is 11.2% larger. In the measured cell, the relaxed fractional coordinates put every atom within 0.14 Å of its measured place."], "notes_on_the_results": {"notes": ["Relaxed PbBrF: space group P4/nmm, 6 atoms in the primitive cell, 24.57 Å³ per atom, 6.90 g/cm³", "Neighbours: Pb has 4 F at 2.57 Å and 4 Br at 3.22 Å [PbF₄Br₄ square antiprism]. Br has 4 Pb at 3.22 Å. F has 4 Pb at 2.57 Å.", "The strongest bonds, judged by their lengths, form layers, and the shortest contact between those is Br–Br at 4.12 Å.", "Formation energy: −1.659 eV per atom, from fcc Pb (space group Fm-3m), solid Br₂ (space group Cmce) and F₂ molecules.", "Magnetism: no moments survive from a start with parallel spins.", "Band gap (PBE): 2.75 eV, direct, at Z. Spin–orbit coupling, which is left out, may narrow this gap. In our tests on 186 insulators with lead, pooled over methods from PBE and r²SCAN to hybrids and G₀W₀, it took 0.3 eV off the gap in the median, and up to 1.4."]}, "run_times": {"this_calculation": ["PBE single point (6 atoms, 64 k-points, spin-polarised): 3 s on 4 vCPUs (AMD EPYC).", "PBE relaxation, 3 runs (6 atoms): from 4 s (64 k-points, 2 steps) to 11 s (64 k-points, 10 steps) on 4 vCPUs (AMD EPYC), summing to 21 s.", "PBE single point with band energies, 3 runs (6 atoms, 64 k-points): from 2 s (bands at 7 k-points) to 5 s (bands at 64 k-points) on 4 vCPUs (AMD EPYC), summing to 11 s.", "Together these used 2.3 vCPU-minutes."]}}